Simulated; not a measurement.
{"formula": "MnPdAuAl", "space_group": "F-43m", "property": "optical response and colour of a metal", "method": {"name": "r²SCAN", "program": "dft", "known_error": "In our tests on 21 metals, its reflectance near 633 nm missed the measured one by 4 percentage points in the median, but by 19 to 28 in copper, TiN and AuAl₂, and in an earlier test by 38 in VN."}, "notes": ["The spectrum is that of independent particles, without local fields or spin–orbit coupling. The free electrons' damping isn't calculated, but taken as 0.1 eV. The transitions between bands are smeared by 0.1 eV, and their lifetimes, which would smooth peaks and dips, are left out.", "A reflectance is a flat surface's at normal incidence, and the colour is that of its mirror reflection in daylight. They and ε are means over polarisations. The film is free-standing and has that mean ε, and the sunlight is AM1.5G. The sphere is far smaller than the wavelength, and a value for a range is a mean over photon energy. The dip is the lowest clear local minimum from 390 to 750 nm, and its place is only rough.", "r²SCAN puts the filled d bands of Au too high, so any transitions from them begin too low, in a true metal by some tenths of an eV. These are the figures of the magnetic order that is given, and can change much with that order. The plasma energy and colour can be far off if the moments are false.", "The lowest plasmon is taken as the first energy at which ε₁ rises through zero with an ε₂ under 2, or under 5 if that zero is sharp. The strongest peak of energy loss can lie far higher. Over 8 eV ε₁ often grazes zero, so the plasmon can be many eV wide, and another zero could have counted. Its energy hasn't been tested against measurement.", "The remaining notes are on the crystal's structure and ground state.", "r²SCAN can give a metal moments that are too large, or that the real one lacks, and can choose the wrong order."], "structure": {"cell": {"a": 6.257}, "sites": [["Mn", "4a", 0, 0, 0], ["Pd", "4c", 0.25, 0.25, 0.25], ["Au", "4d", 0.75, 0.75, 0.75], ["Al", "4b", 0.5, 0.5, 0.5]], "relaxed_in": "r²SCAN", "starting_structure": "a calculated one from the Alexandria database"}, "values": {"unscreened_plasma_energy_of_free_electrons_eV": 7.4, "lowest_plasmon_eV": 12.81, "interband_onset_eV": null, "reflectance_percent": {"450 nm": 32, "550 nm": 50, "633 nm": 78, "650 nm": 80}, "permittivity_at_633_nm": {"ε1": -9.5, "ε2": 4.6}, "dip_in_reflectance": {"wavelength_nm": 450, "reflectance_percent": 32}, "interband_ε2": {"0.5 eV": 40, "0.75 eV": 21, "1 eV": 12, "1.25 eV": 13, "1.5 eV": 10, "2 eV": 3.8, "3 eV": 7.6, "5 eV": 7.9}, "plasmonic_quality_−ε1/ε2_at_633_nm": 2.1, "colour_CIELAB": {"L*": 79, "a*": 15, "b*": 24, "C*": 28}, "sunlight_absorbed_by_an_opaque_piece_percent": 29, "daylight_through_a_10_nm_film_percent": 58, "absorption_of_a_small_sphere_in_water_um2_per_um3": {"400 to 700 nm": 32, "700 to 1350 nm": 2.8}, "mean_interband_ε2_from_800_to_2500_nm": 17}, "ground_state": {"method": "r²SCAN", "program": "dft", "energy_above_hull_meV_per_atom": 87, "magnetic_order": "ferromagnetic"}, "notes_on_the_results": {"notes": ["The mean ε₁ first rises through zero at 2.65 eV, but with an ε₂ of 6.3 that is too damped to count as a plasmon. The lowest zero that is sharp, or has little loss, is the plasmon at 12.81 eV.", "Up to 8 eV, the mean ε₂ of the transitions between bands has a local peak of 9.3 at 3.8 eV. It is already over 1 at 0.3 eV, the lowest energy that is looked at, so no onset is given. A clear window, in which it stays under 1 just above the plasmon, is looked for only where the plasmon lies under 5 eV.", "Between 0.5 and 5 eV, a small sphere of it in water absorbs with its most prominent peak at 2.22 eV, where its cross-section for each volume is 55 μm² per μm³ and ε is −3.8 + 4.3i. The sphere's plasmon needs ε₁ near −3.5 and a small ε₂."]}, "run_times": {"this_property": ["r²SCAN single point with independent-particle optics (4 atoms, 15×15×15 k-mesh, 61 bands, k·p interpolation between the k-points, spin-polarised): 1.9 min on 4 vCPUs (Intel Xeon)."]}}